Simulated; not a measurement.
{"formula": "Ga7AlP8", "space_group": "F-43m", "property": "dielectric response", "method": {"name": "r²SCAN perturbation theory, at 0 K", "program": "dft", "known_error": "In our tests against measurements, in r²SCAN, electronic permittivities of main-group and closed-shell compounds were typically 4% too high (65 crystals), and static ones under 20 were 4% off (85, mostly measured at room temperature)."}, "notes": ["The indices and the reflectance, at normal incidence, hold well below the gap and above the vibrations, and the polarisability is by Clausius and Mossotti's relation.", "Tensors have x along a and y in the plane of a and b, and a Born tensor is that of the atom at its site's listed position, with a row for each direction of the field. An element's sites are numbered in the structure's order.", "The listed frequencies are harmonic, at Γ and transverse, with each degenerate set given once. Stability away from Γ wasn't calculated.", "The static permittivity is for a cell that keeps its shape, so it leaves out any part from a piezoelectric strain.", "The remaining notes are on the crystal's structure and ground state.", "The gap in r²SCAN is typically 20 to 30% too narrow, by our tests."], "caution": "Some of these results are doubtful; see the notes after them.", "values": {"static_permittivity": 11.2, "electronic_permittivity": 9.11, "ionic_permittivity": 2.05, "refractive_index": 3.02, "principal_refractive_indices": [3.018, 3.018, 3.018], "birefringence": 0.0, "reflectance_below_the_gap": 0.252, "electronic_polarisability_Å3_per_formula_unit": 56.6, "static_permittivity_tensor": [[11.2, 0, 0], [0, 11.2, 0], [0, 0, 11.2]], "electronic_permittivity_tensor": [[9.11, 0, 0], [0, 9.11, 0], [0, 0, 9.11]], "born_charges_e": [{"site": "Ga1", "mean": 2.13}, {"site": "Ga2", "mean": 2.17, "tensor": [[2.21, 0, 0], [0, 2.15, 0.03], [0, 0.03, 2.15]]}, {"site": "Al", "mean": 2.18}, {"site": "P1", "mean": -2.18, "tensor": [[-2.18, 0.01, 0.01], [0.01, -2.18, 0.01], [0.01, 0.01, -2.18]]}, {"site": "P2", "mean": -2.15, "tensor": [[-2.15, -0.01, -0.01], [-0.01, -2.15, -0.01], [-0.01, -0.01, -2.15]]}], "infrared_active_frequencies_cm-1": [90, 122, 241, 277, 355, 357, 369, 436], "permittivity_that_each_adds": [0.0, 0.01, 0.0, 0.05, 0.28, 1.35, 0.0, 0.37], "other_optical_frequencies_cm-1": [83, 85, 108, 233, 353, 354, 356, 366, 369, 377], "highest_polar_longitudinal_frequency_cm-1": 448}, "structure": {"cell": {"a": 10.912}, "sites": [["Ga", "4a", 0, 0, 0], ["Ga", "24g", 0.0001, 0.25, 0.25], ["Al", "4b", 0.5, 0.5, 0.5], ["P", "16e", 0.375, 0.375, 0.375], ["P", "16e", 0.875, 0.875, 0.875]], "relaxed_in": "r²SCAN", "starting_structure": "an ordered model of a disordered alloy, made by putting other elements into a structure from the Materials Project or the Crystallography Open Database and relaxing it with the learned potential PET-OMat"}, "ground_state": {"method": "r²SCAN", "program": "dft", "energy_above_hull_meV_per_atom": 2, "magnetic_order": "none"}, "notes_on_the_results": {"notes": ["The k-mesh may be coarse for the vibrations. It wasn't refined further, since a small error in their forces would change the static permittivity by under 4%.", "Of the 2.05 that the ions add to the mean permittivity, 1.35 comes from the vibration at 357 cm⁻¹ (kinetic energy 71% P and 29% Ga), 0.37 from that at 436 cm⁻¹ (55% Al and 44% P) and 0.28 from that at 355 cm⁻¹ (79% P and 21% Ga). The polar vibrations' mean frequency, weighted by what each adds and taken over inverse squares, is 368 cm⁻¹. That leaves out those under 355 cm⁻¹, which together add only 0.06.", "The lowest optical vibration's kinetic energy is 74% Ga and 26% P, and the highest one's 55% Al and 44% P."]}, "run_times": {"this_property": ["r²SCAN DFPT Γ-point phonons, permittivity and Born charges with their ground state (16 atoms, 4×4×4 k-mesh, 4×4×4 k-mesh for the density and further k-points of its own for the field's response): 49 s on 16 vCPUs (AMD EPYC)."]}}